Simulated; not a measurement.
{"formula": "Fe3Pt", "space_group": "Pmmm", "property": "magnetocrystalline anisotropy and orbital moments", "method": {"name": "r²SCAN with spin–orbit coupling, in the projected form, by second variation, summed by tetrahedra", "program": "dft", "known_error": "On 20 ferromagnetic metals in our tests, given their measured structures and orders, it had the measured easy direction for 16 and the anisotropy constant within a factor of two for 10, but another order can reverse its sign. r²SCAN has no unique form for spins that can tilt. On 60 random magnets with small cells, in the DFT code but with smearing, older PAW data and coarser k-meshes, the spin–orbit part in its multicollinear form, which we trust less, differed from the projected form's by a median of 21%, and had the other sign for 6. In the projected form, second variation came within 10% of self-consistent runs for 56 of the 58 of those that had both."}, "notes": ["These values belong to the calculated collinear order, which may well not be the real one, and another order would have others.", "The anisotropy field is 2K/M, the magnetic hardness is √(K/μ₀M²), and the bound on the energy product is for a coercivity as large as that field.", "With so heavy an element, second variation can be a third off a self-consistent result.", "The anisotropy is for 0 K, and includes the dipolar energy. We haven't tested the orbital moments against measurements.", "An element's sites are numbered as they come in the structure.", "The remaining notes are on the crystal's structure and ground state.", "r²SCAN puts the magnetic metals Cr, Fe and Co too low in energy beside many of their compounds, so one that has been made can seem unstable, most of all where that element is among its competing phases.", "r²SCAN can give a metal moments that are too large, or that the real one lacks, and can choose the wrong order."], "caution": "The crystal's structure or ground state is in some doubt; see the notes after the results.", "structure": {"cell": {"a": 2.804, "b": 3.16, "c": 5.853}, "sites": [["Fe", "1a", 0, 0, 0], ["Fe", "2t", 0.5, 0.5, 0.2338], ["Pt", "1c", 0, 0, 0.5]], "relaxed_in": "r²SCAN", "starting_structure": "a calculated one from the Alexandria database"}, "values": {"anisotropy_constant_MJ_per_m3": 0.63, "anisotropy_energy_meV_per_magnetic_atom": 0.068, "easy_axis": "c", "hard_axis": "b", "direction_is_clear_of_the_k_point_error": true, "anisotropy_field_T": 0.77, "magnetic_hardness_parameter": 0.43, "bound_on_the_energy_product_kJ_per_m3": 795, "spin_magnetisation_T": 2.07, "orbital_moments_μB": {"spins along c": {"Fe1": 0.056, "Fe2": 0.053, "Pt": 0.099}, "spins along a": {"Fe1": 0.05, "Fe2": 0.064, "Pt": 0.112}}}, "measured": ["Measured on Fe3Pt (Cu3Au (L1_2) type, ordered, Pm-3m): saturation moment per atom 2.2 μB (extrapolated to 0 K, magnetization).", "Measured on Fe0.75Pt0.25 (Pm-3m): saturation moment per atom 2.15 μB."], "ground_state": {"method": "r²SCAN", "program": "dft", "energy_above_hull_meV_per_atom": 31, "magnetic_order": "ferromagnetic"}, "notes_on_the_results": {"notes": ["Spin–orbit coupling is added to the collinear state by second variation. In r²SCAN the spin moments within atomic spheres are Fe1 2.82, Fe2 3.14, Pt 0.46 μB. The magnetic atoms are taken to be those of Fe1 and Fe2.", "The easiest direction is c. Spins along a cost 0.068 meV per magnetic atom more, and along b, the hardest, 0.254. The barrier between the first two is K = 0.63 MJ/m³, to within about 0.14 from the k-points and how they are summed.", "In meV per magnetic atom, the energy along a less that along c is made of +0.092 from spin–orbit coupling in second variation with smearing, −0.001 from removing the smearing and −0.023 from the dipolar fields between the atoms (without a sample's shape). Half the change in each element's spin–orbit energy is Fe −0.179, Pt +0.275. That splits what two elements cause together equally between them, and would add up to the first part if second order were exact.", "Orbital moments are means over a site's atoms, projected on orthogonalised (Löwdin) atomic orbitals, in second variation, and positive where parallel to the atom's spin.", "The dipolar part is summed over the spin density of the run without spin–orbit coupling. It leaves out each atom's field on itself, taking an atom to be all the points that lie nearest to it. With touching spheres as the atoms, it would be −0.022 meV per magnetic atom, in place of −0.023.", "In its projected form, r²SCAN sees the spin density only along the direction that is being tested, so a tilt of the spins away from that direction has no exchange field.", "The finest k-mesh has 20,736 points. The directions' energies are summed on it by tetrahedra, which have no smearing but converge more slowly with the k-mesh. The density, the spin and orbital moments and the elements' shares have a Gaussian smearing of 0.1 eV. The PAW data and the cutoff, of 627 eV, are the defaults of the DFT code.", "The remaining notes are on the crystal's structure and ground state.", "The crystal's relaxation moved far from the starting structure.", "The crystal's relaxation began in space group P2/m with 4 atoms in the primitive cell, and ended within 0.03 Å of the higher symmetry of space group Pmmm.", "The crystal lies 31 meV per atom above another structure of this formula, one from Alexandria in space group Pm-3n."]}, "run_times": {"this_property": ["r²SCAN single point (4 atoms, 768 k-points, spin-polarised): 16 s on 4 vCPUs (Intel Xeon).", "NumPy and SciPy, dipolar sum over the spin density: 1 s on 4 vCPUs (Intel Xeon).", "r²SCAN single point with force-theorem magnetic anisotropy, continued from the converged state, 2 runs (4 atoms, 768 k-points, spin-polarised): 2.1 min (6,144-point k-mesh for the non-self-consistent bands) and 4.3 min (20,736-point k-mesh for the non-self-consistent bands) on 4 vCPUs (Intel Xeon).", "Together these used 27 vCPU-minutes."]}}